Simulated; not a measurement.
{"series": "recombinative desorption, as the reaction changes (crystal: Si; face: (001)-2×1; cover of the other sites: none; site: neighbouring atoms of two dimers in one row; a guest atom: with one Sb atom just under the site)", "what_changes": "the reaction", "about": "These values are gathered from the members' own records, and the series may have further members that aren't given here. A pair of members is compared in the methods that have both. The methods disagree on it if two put it in opposite orders, each by more than any stated margin, and it's otherwise too close to tell if one is within that margin. Signs are counted likewise. A percentage is null where the mean size is within the margin. Agreement between methods doesn't show that they're right.", "quantities": [{"quantity": "the barrier from the lowest earlier minimum on the surface to the saddle, in eV", "methods_and_checks": ["Plane-wave PAW DFT on slabs in the DFT code, with no zero-point terms. A learned potential proposed the structures, r²SCAN+rVV10 converged them, and any other method is a single point on those. This sort of step missed our check against measurements. Against 6 measured barriers to the desorption of H₂ from Si, Ge and diamond, and of HCl and HBr from Ge, with zero-point terms added and the lowest of our mechanisms for each, r²SCAN+rVV10 was off by 0.33 eV on average (15% of their mean size), and too high in 4. On the same structures the error was 0.34 eV (15%) in HSE06-D3(BJ), 0.43 eV (19%) in rev-vdW-DF2, 0.49 eV (21%) in RPBE. Of 8 differences over 0.3 eV between those cases, r²SCAN+rVV10 had the right sign in 8, and was off by 0.63 eV (39%) on average. Most of the references rest on desorption peaks with an assumed prefactor, and are uncertain by about 15%. The largest misses, on diamond, are each for one mechanism. RPBE has no dispersion term, so can put a state that dispersion binds, as it does a large adsorbed molecule, far too high. The methods' agreement is therefore also counted without it."], "members": [{"member": "Cl* + H* → HCl(g), at neighbouring atoms of two dimers in one row (Si–Cl and Si–H)", "note": "Its own record lists a doubt. Its saddle is very loose, or another motion's. The program warned of one of its states in HSE06-D3(BJ).", "r²SCAN+rVV10": 2.58, "HSE06-D3(BJ)": 2.48, "rev-vdW-DF2": 2.26, "RPBE": 2.27}, {"member": "H* + H* → H₂(g), at neighbouring atoms of two dimers in one row (Si–H and Si–H)", "note": "The program warned of one of its states in HSE06-D3(BJ).", "r²SCAN+rVV10": 2.2, "HSE06-D3(BJ)": 2.16, "rev-vdW-DF2": 1.89, "RPBE": 1.95}], "agreement": {"margin": 0.03, "all methods but RPBE": {"on_each_member's_sign": {"agree": 2, "disagree": 0}, "on_each_pair's_order": {"agree": 1, "disagree": 0}}, "all methods": {"on_each_member's_sign": {"agree": 2, "disagree": 0}, "on_each_pair's_order": {"agree": 1, "disagree": 0}}, "HSE06-D3(BJ) against r²SCAN+rVV10": {"on_each_member's_sign": {"agree": 2, "disagree": 0}, "on_each_pair's_order": {"agree": 1, "disagree": 0}, "mean_difference": -0.07, "mean_absolute_difference_as_percent_of_the_mean_size": 2.9, "mean_absolute_difference_in_changes_between_members_as_percent_of_their_mean_size": 15.8}, "rev-vdW-DF2 against r²SCAN+rVV10": {"on_each_member's_sign": {"agree": 2, "disagree": 0}, "on_each_pair's_order": {"agree": 1, "disagree": 0}, "mean_difference": -0.315, "mean_absolute_difference_as_percent_of_the_mean_size": 13.2, "mean_absolute_difference_in_changes_between_members_as_percent_of_their_mean_size": 2.6}, "RPBE against r²SCAN+rVV10": {"on_each_member's_sign": {"agree": 2, "disagree": 0}, "on_each_pair's_order": {"agree": 1, "disagree": 0}, "mean_difference": -0.28, "mean_absolute_difference_as_percent_of_the_mean_size": 11.7, "mean_absolute_difference_in_changes_between_members_as_percent_of_their_mean_size": 15.8}}}, {"quantity": "the largest rise on the whole way from the reactants to the products, any desorption included, in eV", "methods_and_checks": ["Plane-wave PAW DFT on slabs in the DFT code, with no zero-point terms. A learned potential proposed the structures, r²SCAN+rVV10 converged them, and any other method is a single point on those. This sort of step missed our check against measurements. Against 6 measured barriers to the desorption of H₂ from Si, Ge and diamond, and of HCl and HBr from Ge, with zero-point terms added and the lowest of our mechanisms for each, r²SCAN+rVV10 was off by 0.33 eV on average (15% of their mean size), and too high in 4. On the same structures the error was 0.34 eV (15%) in HSE06-D3(BJ), 0.43 eV (19%) in rev-vdW-DF2, 0.49 eV (21%) in RPBE. Of 8 differences over 0.3 eV between those cases, r²SCAN+rVV10 had the right sign in 8, and was off by 0.63 eV (39%) on average. Most of the references rest on desorption peaks with an assumed prefactor, and are uncertain by about 15%. The largest misses, on diamond, are each for one mechanism. RPBE has no dispersion term, so can put a state that dispersion binds, as it does a large adsorbed molecule, far too high. The methods' agreement is therefore also counted without it."], "members": [{"member": "Cl* + H* → HCl(g), at neighbouring atoms of two dimers in one row (Si–Cl and Si–H)", "note": "Its own record lists a doubt. The program warned of one of its states in HSE06-D3(BJ).", "r²SCAN+rVV10": 2.92, "HSE06-D3(BJ)": 2.88, "rev-vdW-DF2": 2.59, "RPBE": 2.29}, {"member": "H* + H* → H₂(g), at neighbouring atoms of two dimers in one row (Si–H and Si–H)", "note": "The program warned of one of its states in HSE06-D3(BJ).", "r²SCAN+rVV10": 2.2, "HSE06-D3(BJ)": 2.16, "rev-vdW-DF2": 1.89, "RPBE": 1.95}], "agreement": {"margin": 0.03, "all methods but RPBE": {"on_each_member's_sign": {"agree": 2, "disagree": 0}, "on_each_pair's_order": {"agree": 1, "disagree": 0}}, "all methods": {"on_each_member's_sign": {"agree": 2, "disagree": 0}, "on_each_pair's_order": {"agree": 1, "disagree": 0}}, "HSE06-D3(BJ) against r²SCAN+rVV10": {"on_each_member's_sign": {"agree": 2, "disagree": 0}, "on_each_pair's_order": {"agree": 1, "disagree": 0}, "mean_difference": -0.04, "mean_absolute_difference_as_percent_of_the_mean_size": 1.6, "mean_absolute_difference_in_changes_between_members_as_percent_of_their_mean_size": 0.0}, "rev-vdW-DF2 against r²SCAN+rVV10": {"on_each_member's_sign": {"agree": 2, "disagree": 0}, "on_each_pair's_order": {"agree": 1, "disagree": 0}, "mean_difference": -0.32, "mean_absolute_difference_as_percent_of_the_mean_size": 12.5, "mean_absolute_difference_in_changes_between_members_as_percent_of_their_mean_size": 2.8}, "RPBE against r²SCAN+rVV10": {"on_each_member's_sign": {"agree": 2, "disagree": 0}, "on_each_pair's_order": {"agree": 1, "disagree": 0}, "mean_difference": -0.44, "mean_absolute_difference_as_percent_of_the_mean_size": 17.2, "mean_absolute_difference_in_changes_between_members_as_percent_of_their_mean_size": 52.8}}}, {"quantity": "the reaction energy, in eV", "methods_and_checks": ["Plane-wave PAW DFT on slabs in the DFT code, with no zero-point terms. A learned potential proposed the structures, r²SCAN+rVV10 converged them, and any other method is a single point on those. This sort of step missed our check against measurements. Against 6 measured barriers to the desorption of H₂ from Si, Ge and diamond, and of HCl and HBr from Ge, with zero-point terms added and the lowest of our mechanisms for each, r²SCAN+rVV10 was off by 0.33 eV on average (15% of their mean size), and too high in 4. On the same structures the error was 0.34 eV (15%) in HSE06-D3(BJ), 0.43 eV (19%) in rev-vdW-DF2, 0.49 eV (21%) in RPBE. Of 8 differences over 0.3 eV between those cases, r²SCAN+rVV10 had the right sign in 8, and was off by 0.63 eV (39%) on average. Most of the references rest on desorption peaks with an assumed prefactor, and are uncertain by about 15%. The largest misses, on diamond, are each for one mechanism. RPBE has no dispersion term, so can put a state that dispersion binds, as it does a large adsorbed molecule, far too high. The methods' agreement is therefore also counted without it."], "members": [{"member": "Cl* + H* → HCl(g), at neighbouring atoms of two dimers in one row (Si–Cl and Si–H)", "note": "Its own record lists a doubt. The program warned of one of its states in HSE06-D3(BJ).", "r²SCAN+rVV10": 2.92, "HSE06-D3(BJ)": 2.88, "rev-vdW-DF2": 2.59, "RPBE": 2.29}, {"member": "H* + H* → H₂(g), at neighbouring atoms of two dimers in one row (Si–H and Si–H)", "note": "The program warned of one of its states in HSE06-D3(BJ).", "r²SCAN+rVV10": 2.06, "HSE06-D3(BJ)": 2.05, "rev-vdW-DF2": 1.73, "RPBE": 1.63}], "agreement": {"margin": 0.03, "all methods but RPBE": {"on_each_member's_sign": {"agree": 2, "disagree": 0}, "on_each_pair's_order": {"agree": 1, "disagree": 0}}, "all methods": {"on_each_member's_sign": {"agree": 2, "disagree": 0}, "on_each_pair's_order": {"agree": 1, "disagree": 0}}, "HSE06-D3(BJ) against r²SCAN+rVV10": {"on_each_member's_sign": {"agree": 2, "disagree": 0}, "on_each_pair's_order": {"agree": 1, "disagree": 0}, "mean_difference": -0.025, "mean_absolute_difference_as_percent_of_the_mean_size": 1.0, "mean_absolute_difference_in_changes_between_members_as_percent_of_their_mean_size": 3.5}, "rev-vdW-DF2 against r²SCAN+rVV10": {"on_each_member's_sign": {"agree": 2, "disagree": 0}, "on_each_pair's_order": {"agree": 1, "disagree": 0}, "mean_difference": -0.33, "mean_absolute_difference_as_percent_of_the_mean_size": 13.3, "mean_absolute_difference_in_changes_between_members_as_percent_of_their_mean_size": 0.0}, "RPBE against r²SCAN+rVV10": {"on_each_member's_sign": {"agree": 2, "disagree": 0}, "on_each_pair's_order": {"agree": 1, "disagree": 0}, "mean_difference": -0.53, "mean_absolute_difference_as_percent_of_the_mean_size": 21.3, "mean_absolute_difference_in_changes_between_members_as_percent_of_their_mean_size": 23.3}}}]}